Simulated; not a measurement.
{"formula": "As2S3", "space_group": "C2/m", "property": "spin–orbit splittings at the band edges", "method": {"name": "r²SCAN with spin–orbit coupling", "program": "dft", "known_error": "In our tests on 11 semiconductors with no atom heavier than tellurium, r²SCAN's split-off energies were typically 5% under the measured ones (in Carrier and Wei, arXiv:cond-mat/0403409), while its gaps are usually too narrow, and its spin splittings have had only one test against measurement (Sakano et al., arXiv:1205.3005)."}, "notes": ["The bands, and so the gap, were made self-consistent with spin–orbit coupling, with no atom moved.", "The crystal has an inversion, which with time reversal keeps every level twofold, so no band's spins are split.", "Coordinates of k are in the reciprocal axes of the conventional cell."], "caution": "The crystal's structure or ground state is in some doubt; see the notes after the results.", "structure": {"cell": {"a": 13.394, "b": 3.557, "c": 9.2, "beta": 95.42}, "sites": [["As", "4i", 0.1124, 0, 0.4292], ["As", "4i", 0.2965, 0, 0.8665], ["S", "4i", 0.139, 0, 0.9547], ["S", "4i", 0.2621, 0, 0.3308], ["S", "4i", 0.468, 0, 0.7059]], "relaxed_in": "r²SCAN+rVV10", "starting_structure": "a calculated one from the Open Quantum Materials Database"}, "values": {"r²SCAN_gap_without_the_coupling_eV": 0.98, "r²SCAN_gap_with_the_coupling_eV": 0.98, "valence_top_at": "near k = (0.02, 0.23, −0.5)", "conduction_bottom_at": "near k = (0.12, 0, 0.38)", "valence_spin_splitting_meV": 0, "valence_spin_splitting_coefficient_α_eV_Å": 0, "conduction_spin_splitting_meV": 0, "conduction_spin_splitting_coefficient_α_eV_Å": 0}, "measured": ["Measured on As2S3 (monoclinic, P21/c): band gap 2.5 eV.", "Measured on As2S3 (amorphous): optical gap 2.4 eV (optical absorption and photoconductivity).", "Measured on As2S3 (amorphous): optical gap 2.32 eV (Tauc plot)."], "ground_state": {"method": "r²SCAN+rVV10", "program": "dft", "energy_above_hull_meV_per_atom": 61, "magnetic_order": "none"}, "notes_on_the_results": {"notes": ["Without the coupling, neither edge is a threefold level that lies clear of the other bands, so no split-off energy is given.", "The remaining notes are on the crystal's structure and ground state.", "The crystal lies 61 meV per atom above another structure of this formula, a measured one (COD 9008211) in space group P2_1/c, whose strongest bonds, judged by their lengths, form layers.", "At its size, the gap in r²SCAN+rVV10 is typically 20 to 40% too narrow, by our tests, and can be under half the real one."]}, "run_times": {"this_property": ["r²SCAN single point, 2 runs (10 atoms): 12 s (60 k-points) and 24 s (180 k-points) on 4 vCPUs (AMD EPYC).", "r²SCAN single point with band energies (10 atoms, 60 k-points, bands at 89 k-points): 7 s on 16 vCPUs (AMD EPYC).", "r²SCAN single point with band energies, 2 runs (10 atoms, 60 k-points): 11 s (bands at 48 k-points) and 14 s (bands at 73 k-points) on 4 vCPUs (AMD EPYC).", "r²SCAN+SOC single point with band energies (10 atoms, 60 k-points, with a search for the band edges over many further k-points): 12 s on 16 vCPUs (AMD EPYC).", "Together these used 9.1 vCPU-minutes."]}}